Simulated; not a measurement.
{"formula": "Tl2Mn2InS6", "space_group": "C2/m", "property": "band gap", "method": {"name": "HSE06, without phonons or spin–orbit coupling", "program": "dft", "known_error": "In our tests HSE06 and r²SCAN disagreed on which magnets are half-metals, as on Co₂MnSi and Co₂FeSi, and we have no test of one spin's gap against measurement."}, "notes": ["HSE06 exaggerates a metal's splitting of the spins, and can make a half-metal of one that really has no such gap, or no moments.", "The calculation keeps the crystal's symmetry, so it could miss a gap that needs orbitals or charges to order, or atoms to pair.", "The remaining notes are on the crystal's structure and ground state.", "Without a U, r²SCAN can turn an insulating sulfide or selenide with moments into a metal, as r²SCAN did GaV₄S₈ in our tests, though most such metals had no gap in HSE06 either.", "r²SCAN can give a metal moments that are too large, or that the real one lacks, and can choose the wrong order."], "structure": {"cell": {"a": 6.277, "b": 10.844, "c": 7.683, "beta": 104.06}, "sites": [["Tl", "4g", 0, 0.1585, 0], ["Mn", "4h", 0, 0.3333, 0.5], ["In", "2c", 0, 0, 0.5], ["S", "4i", 0.307, 0, 0.3212], ["S", "8j", 0.2302, 0.1799, 0.6826]], "relaxed_in": "r²SCAN", "starting_structure": "a calculated one from the Alexandria database"}, "values": {"band_gap_eV": 0.0, "gap_of_one_spin_eV": 1.82}, "ground_state": {"method": "r²SCAN", "program": "dft", "energy_above_hull_meV_per_atom": 34, "band_gap_eV": 0.0, "band_gap_with_spin_orbit_eV": 0.0, "magnetic_order": "ferromagnetic"}, "notes_on_the_results": {"notes": ["It is a half-metal in HSE06: the minority spin has a gap of 1.82 eV, with the Fermi level about 0.6 eV above the gap's lower edge.", "In r²SCAN it is a half-metal too."]}, "run_times": {"this_property": ["HSE06 single point with band energies, 2 runs (11 atoms, 63 k-points, bands at 13 k-points, spin-polarised): 97 s to 1.7 min each on 16 vCPUs (Intel Xeon).", "PBEsol+U single point, 6 runs (11 atoms, 12 k-points, spin-polarised): 7 to 33 s each on 4 vCPUs (Intel Xeon), summing to 90 s.", "PBEsol+U search for the lowest filling of the orbitals (11 atoms, 12 k-points, spin-polarised, light settings): 8 s on 4 vCPUs (Intel Xeon).", "Together these used 59 vCPU-minutes."]}}